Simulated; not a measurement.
{"material": "amorphous Sb₃₈Te₆₂", "family": "selector and phase-change alloys", "design": {"base": "Sb", "second": "Te", "second_percent": 62, "third": null, "third_percent": 0, "fourth": null, "fourth_percent": 0}, "nominal_atomic_percent": {"Sb": 38.0, "Te": 62.0}, "method": "One cell of this glass, which learned potentials quenched from the melt and DFT then relaxed. One cell's values scatter about the glass's. The melts were cooled under a load, which was chosen to bring six trial glasses near their measured densities. So fast a quench leaves more disorder than a real glass has, and the composition may really crystallise or unmix. The cells were relaxed in r²SCAN+rVV10 at one k-point, without spin, first by VASP and then more tightly by our DFT code, which moved this cell's atoms by up to 0.59 Å. The density, the neighbours, the spectrum and HSE06's levels are our DFT code's, of the cells as it left them. The moduli, the formation energy and any dielectric constant are VASP's, of the cells as VASP had left them. A cell counts as relaxed if no force is over 0.15 eV/Å. A learned potential proposes how the ions follow a strain or a field, and directions in which it slides are pinned. That can leave one cell's modulus a fifth too high. The moduli are Voigt's averages, an upper bound. Neighbours are counted within 0.4 Å of the sum of their covalent radii but not across four-membered rings, and their means are over the atoms. The mean bond length averages each kind of bond's median. The formation energy is from the elements' crystals and molecules, whose runs had their own cutoff and k-meshes, with no correction. The electrons' responses are plain r²SCAN's. The spectrum is our DFT code's, of independent electrons on a 2×2×2 mesh, with the empty bands raised by HSE06's shift. Tauc's line is fitted where α is 100,000 to 400,000 per cm. The index is at 1550 nm, from that spectrum alone. The index leaves out the defects' absorption, below the Tauc gap or under 0.25 eV in r²SCAN. From that cut up to the foot of the range of Tauc's fit, or to 0.2 eV above the cut if that is higher, ε₂ is capped by a curve of Tauc's form, (1 − cut/E)², which is scaled to meet the spectrum there, so that ε₂ falls to zero with no step. That shape is a choice. The cut, and the share of ε₂ that the cap keeps, are the whole glass's. A nearly gapless cell's index can be a fifth from the others'.", "check_against_measurements": {"summary": "Against measurements on chalcogenide films and glasses, this method's mean error, and its root-mean-square error in a change, were: density 3% low and 4% (32 cases, and 1 with no value); Young's modulus 14% low and 20% (32 cases); index 7% high and 11% (18 cases); dielectric constant κ 4% high and 24% (8 cases, and 2 with no value); Tauc gap 22% low and 29% (27 cases). Over amorphous materials of all sorts, they were 1% high and 2% for 50 bond lengths, and 1% high and 13% for 53 coordination numbers. Between like materials the Tauc gap did no better than predicting no change. There were too few cases to judge dielectric constant κ. No formation energy or thermal conductivity was compared. The check didn't have the cap on the spectrum, or our DFT code's relaxation, spectra and levels, so the errors with those are untested.", "properties": {"density": {"bar": "met", "least_change_taken_as_resolved": "10%"}, "Young's modulus": {"bar": "missed, with an error in a change of 20%, against a bar of 13% and 44% for predicting no change", "least_change_taken_as_resolved": "22%"}, "refractive index": {"bar": "missed, with an error in a change of 11%, against a bar of 3.5% and 22% for predicting no change", "least_change_taken_as_resolved": "13%"}, "mean bond length": {"bar": "missed, with an error in a change of 2.7% among films, against a bar of 2% and 22% for predicting no change", "least_change_taken_as_resolved": "4%"}, "mean coordination number": {"bar": "missed, with an error in a change of 13% (15% among films), against a bar of 10% and 69% for predicting no change", "least_change_taken_as_resolved": "17%"}}, "failed": {"Tauc gap, between like materials": "an error in a change of 29%, against a bar of 9% and 24% for predicting no change"}}, "atoms_in_the_cell": {"Sb": 38, "Te": 62}, "density_g_per_cm3": 5.952, "mean_coordination": 2.62, "mean_bond_length_angstrom": 2.881, "formation_energy_ev_per_atom": 0.007, "refractive_index": 4.883, "tauc_gap_ev": 0.747, "hse06_gap_between_levels_at_gamma_ev": null, "failures": ["It gave no response to a field. As VASP had left it, its gap in r²SCAN is under 0.25 eV, which is too narrow for a finite field.", "It gave no elastic constants. They came out unstable, which this method's noise can cause."], "structure_from_the_learned_potential": {"cubic_cell_side_angstrom": 14.948, "positions_angstrom": {"Sb": [[0.724, 14.463, 0.238], [0.643, 3.991, 6.774], [2.365, 11.208, 5.265], [3.634, 6.954, 11.949], [0.572, 13.224, 4.182], [0.412, 3.065, 11.495], [12.122, 6.387, 6.588], [12.439, 3.87, 3.13], [13.132, 13.957, 13.579], [9.213, 8.504, 8.884], [7.549, 4.262, 11.012], [14.798, 14.402, 9.626], [1.673, 2.023, 4.019], [10.601, 2.191, 12.608], [9.275, 0.022, 1.02], [14.586, 7.349, 1.864], [4.348, 4.546, 4.902], [5.257, 7.115, 7.808], [4.469, 13.877, 7.878], [5.742, 3.321, 1.678], [4.286, 7.982, 1.836], [14.038, 7.165, 12.894], [11.644, 12.026, 3.435], [8.983, 11.116, 12.905], [1.41, 6.635, 7.818], [9.197, 13.295, 6.746], [13.709, 9.312, 8.787], [7.504, 0.582, 13.609], [3.488, 9.858, 8.829], [7.92, 11.038, 1.97], [4.191, 11.771, 1.118], [7.67, 0.191, 10.29], [3.763, 2.89, 13.056], [1.793, 9.712, 13.909], [8.285, 5.424, 5.791], [11.242, 8.639, 0.475], [12.764, 0.36, 5.695], [11.585, 11.86, 9.976]], "Te": [[14.432, 12.18, 11.327], [13.856, 9.835, 13.919], [7.866, 7.985, 13.686], [11.668, 3.081, 5.72], [10.572, 14.598, 4.017], [5.691, 1.68, 4.092], [9.382, 10.546, 4.358], [1.633, 6.648, 14.127], [14.173, 1.415, 2.766], [10.356, 13.532, 11.931], [8.368, 3.637, 13.728], [9.396, 2.478, 9.729], [13.226, 0.942, 11.488], [8.732, 11.601, 9.058], [9.096, 2.738, 2.064], [2.895, 14.758, 2.658], [5.642, 2.129, 10.547], [4.435, 13.107, 4.801], [1.182, 0.44, 6.521], [2.514, 12.713, 13.777], [13.302, 12.034, 5.749], [2.886, 4.732, 10.418], [13.827, 3.196, 8.79], [2.065, 9.928, 1.981], [9.972, 6.406, 12.359], [1.934, 12.132, 8.026], [13.73, 6.522, 9.298], [5.379, 10.741, 10.729], [11.374, 9.152, 7.011], [12.102, 4.433, 11.822], [11.227, 14.804, 8.1], [12.021, 1.377, 0.091], [10.546, 11.565, 0.336], [1.581, 8.978, 10.84], [5.983, 4.405, 7.634], [8.732, 7.613, 1.38], [3.042, 4.152, 2.202], [5.77, 11.548, 6.936], [10.007, 5.631, 8.321], [12.798, 5.878, 0.207], [4.976, 0.906, 14.885], [0.102, 8.703, 6.31], [14.552, 12.231, 1.671], [1.219, 2.853, 14.41], [7.187, 13.714, 2.673], [5.205, 5.195, 13.925], [5.547, 9.913, 3.438], [6.725, 12.619, 13.777], [6.401, 7.699, 10.494], [11.253, 9.249, 11.173], [2.03, 0.738, 10.92], [14.72, 5.399, 3.911], [8.376, 2.331, 4.74], [12.503, 8.905, 2.999], [2.954, 2.472, 7.45], [4.936, 9.503, 14.395], [10.464, 6.282, 4.064], [4.776, 13.529, 10.695], [7.179, 0.335, 7.416], [3.203, 7.145, 5.325], [6.452, 5.747, 3.396], [7.466, 8.222, 6.363]]}}, "structure_relaxed_by_dft": {"cubic_cell_side_angstrom": 15.18, "positions_angstrom": {"Sb": [[0.726, 14.665, 0.492], [0.87, 4.146, 7.056], [2.355, 11.285, 5.341], [3.753, 7.028, 12.263], [0.472, 13.291, 4.34], [0.574, 3.224, 11.751], [12.255, 6.612, 6.627], [12.315, 3.969, 3.383], [13.246, 14.157, 13.489], [9.329, 8.514, 9.039], [7.615, 4.194, 11.079], [15.117, 14.838, 9.785], [1.365, 2.074, 4.049], [10.775, 2.403, 12.813], [9.475, 15.046, 1.128], [14.85, 7.271, 2.1], [4.301, 4.833, 4.778], [5.387, 7.125, 8.006], [4.434, 14.097, 7.897], [5.941, 3.548, 1.684], [4.232, 8.071, 2.231], [14.47, 7.007, 13.218], [11.781, 12.197, 3.508], [9.225, 11.139, 13.168], [1.482, 6.73, 8.337], [8.936, 13.345, 6.686], [14.018, 9.536, 8.799], [7.809, 0.36, 13.911], [3.465, 9.958, 9.076], [8.137, 11.053, 2.043], [4.269, 11.895, 1.251], [7.862, 0.243, 10.098], [3.916, 2.66, 13.414], [1.847, 10.004, 14.182], [8.357, 5.43, 5.977], [11.581, 8.731, 0.467], [12.916, 0.379, 5.74], [11.624, 12.454, 9.763]], "Te": [[14.776, 12.589, 11.41], [13.942, 9.703, 13.766], [7.944, 8.406, 14.069], [11.726, 3.04, 5.983], [10.592, 14.719, 4.325], [5.689, 1.928, 4.054], [9.557, 10.631, 4.466], [1.874, 7.001, 14.521], [13.997, 1.316, 3.037], [10.709, 13.706, 12.144], [8.569, 3.882, 13.845], [9.527, 2.527, 9.793], [13.504, 1.112, 11.645], [8.91, 11.695, 9.291], [9.206, 2.631, 2.023], [2.668, 15.158, 2.555], [5.834, 2.009, 10.856], [4.38, 13.271, 4.799], [1.285, 0.566, 6.495], [2.588, 13.111, 14.214], [13.458, 12.12, 5.795], [2.882, 4.916, 10.595], [14.253, 3.343, 9.01], [2.144, 10.109, 2.129], [10.115, 6.624, 12.745], [2.024, 12.255, 8.138], [14.056, 6.741, 9.448], [5.558, 11.062, 10.585], [11.543, 9.355, 7.233], [12.252, 4.663, 11.987], [11.077, 14.798, 8.203], [12.169, 1.427, 15.124], [10.854, 11.616, 0.324], [1.693, 9.203, 11.138], [6.134, 4.43, 7.904], [8.935, 7.818, 1.418], [3.21, 4.316, 2.195], [5.861, 11.846, 6.821], [10.238, 5.752, 8.412], [13.173, 5.849, 0.321], [5.341, 0.855, 0.037], [0.268, 8.795, 6.48], [14.718, 12.386, 1.808], [1.402, 2.855, 14.667], [7.411, 13.796, 2.739], [5.284, 5.103, 13.956], [5.742, 10.129, 3.463], [6.99, 12.793, 13.878], [6.455, 7.864, 10.516], [11.193, 8.825, 11.316], [2.154, 0.931, 11.022], [14.684, 5.382, 4.178], [8.419, 2.317, 4.661], [12.821, 9.067, 2.99], [3.168, 2.511, 7.371], [4.801, 9.876, 14.497], [10.606, 6.374, 4.227], [4.678, 13.704, 10.731], [7.153, 0.384, 7.337], [3.04, 7.445, 4.773], [6.614, 5.875, 3.442], [7.455, 8.161, 6.332]]}}, "structure_as_vasp_had_left_it": {"cubic_cell_side_angstrom": 15.147, "positions_angstrom": {"Sb": [[0.758, 14.614, 0.389], [0.724, 4.108, 7.032], [2.311, 11.267, 5.333], [3.723, 7.025, 12.198], [0.464, 13.303, 4.329], [0.365, 3.129, 11.711], [12.184, 6.433, 6.617], [12.528, 3.898, 3.191], [13.096, 14.122, 13.591], [9.37, 8.636, 9.001], [7.658, 4.241, 11.195], [15.067, 14.617, 9.722], [1.527, 2.117, 3.984], [10.76, 2.341, 12.782], [9.364, 15.043, 1.095], [14.777, 7.447, 2.09], [4.322, 4.662, 4.849], [5.336, 7.353, 7.882], [4.439, 14.075, 7.887], [5.87, 3.417, 1.658], [4.24, 7.93, 2.342], [14.441, 7.204, 13.2], [11.846, 12.124, 3.394], [9.189, 11.284, 13.068], [1.387, 6.693, 8.286], [9.199, 13.481, 6.749], [13.882, 9.484, 8.724], [7.71, 0.488, 13.808], [3.453, 10.006, 9.077], [8.155, 10.999, 1.967], [4.385, 11.753, 1.416], [7.619, 0.245, 10.278], [3.794, 2.732, 13.278], [1.964, 9.97, 14.222], [8.321, 5.485, 5.943], [11.466, 8.671, 0.43], [12.862, 0.355, 5.741], [11.954, 12.028, 9.984]], "Te": [[14.645, 12.38, 11.422], [14.031, 9.845, 14.076], [7.958, 8.189, 13.933], [11.728, 3.046, 5.785], [10.711, 14.713, 4.072], [5.708, 1.805, 4.065], [9.544, 10.673, 4.398], [1.828, 6.92, 14.486], [14.23, 1.5, 2.702], [10.643, 13.651, 11.982], [8.493, 3.683, 13.906], [9.499, 2.476, 9.9], [13.386, 0.968, 11.533], [9.011, 11.802, 9.142], [9.159, 2.679, 2.052], [2.696, 15.09, 2.526], [5.687, 2.251, 10.644], [4.373, 13.193, 4.8], [1.263, 0.554, 6.473], [2.668, 13.002, 14.187], [13.424, 12.087, 5.762], [2.772, 4.848, 10.64], [14.071, 3.27, 8.989], [2.16, 10.032, 2.202], [10.271, 6.841, 12.709], [1.967, 12.289, 8.146], [13.946, 6.704, 9.447], [5.51, 11.039, 10.687], [11.517, 9.243, 7.068], [12.342, 4.587, 12.256], [11.302, 14.925, 8.1], [12.104, 1.265, 0.033], [10.776, 11.672, 0.324], [1.699, 9.163, 11.157], [5.894, 4.593, 7.715], [8.883, 7.704, 1.385], [3.165, 4.281, 2.153], [5.831, 11.796, 6.854], [10.163, 5.762, 8.489], [13.153, 5.937, 0.301], [5.21, 0.874, 15.092], [0.252, 8.711, 6.424], [14.713, 12.358, 1.791], [1.302, 2.897, 14.626], [7.281, 13.721, 2.623], [5.245, 5.066, 13.951], [5.773, 10.016, 3.511], [6.927, 12.808, 13.772], [6.399, 7.845, 10.493], [11.347, 9.348, 11.211], [2.055, 0.841, 10.978], [14.757, 5.451, 4.101], [8.444, 2.338, 4.719], [12.583, 8.978, 3.061], [3.044, 2.542, 7.439], [4.921, 9.692, 14.636], [10.548, 6.302, 4.21], [4.684, 13.727, 10.74], [7.191, 0.348, 7.429], [3.167, 7.346, 4.984], [6.576, 5.792, 3.464], [7.578, 8.287, 6.362]]}}, "notes_on_the_results": {"why_null": "Values of hse06_gap_between_levels_at_gamma_ev that aren't known to be sound are left out."}, "run_times": ["melt and quench on a learned NEP in LAMMPS, and an anneal on PET-MAD-S 1.6, 6 runs (100 atoms): 1,080 to 1,484 s each on 4 vCPUs (AMD EPYC).", "r²SCAN+rVV10 relaxation in our DFT code, 6 runs (100 atoms): 69 to 336 s each on 8 vCPUs (AMD EPYC, Intel Xeon).", "r²SCAN optical spectrum and HSE06 levels in our DFT code, 6 runs (100 atoms): 127 to 329 s each on 16 vCPUs (AMD EPYC, Intel Xeon)."]}